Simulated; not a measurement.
{"molecule": "ReO3H", "what": "The cross section and rate for the ionisation of hydridotrioxorhenium by electrons, with its polarisability, in the gas", "formula": "HO3Re", "about": "Each species is calculated as one molecule in vacuum, in its lowest form found. Molecules are chosen to fill series, and some have never been made.", "series": ["The ions of ReO3X, in the gas", "The ions of ReOₙH, in the gas"], "method": {"structure": "The lowest form found of the neutral, a singlet, from starts that the learned potential OrbMol-v2 proposed. It was relaxed in ωB97X-D3(BJ), in PySCF.", "cross_section": "The binary-encounter-Bethe (BEB) model of Kim and Rudd (Phys. Rev. A 50, 3954), a formula with no fitted constant, on the binding and kinetic energies of Hartree–Fock orbitals from PySCF 2.15.1. Those are in def2-TZVP. The level with the largest share (99%) of the orbital that ωB97X-D3(BJ)'s ion lacks is moved to ωB97M-V's vertical ionisation energy, as is any that lies above that, and the others keep Hartree–Fock's energies, which are often too deep. The rates depend strongly on those levels, so they're rougher than the peak. It's the total over all the ions that a collision gives, but leaves out excitation followed by autoionisation. Orbitals of like energies are listed together. Atoms beyond Ne have that basis uncontracted, and SBKJC core potentials, after Huo and Kim (Chem. Phys. Lett. 319, 576). Ionisation from those cores is left out.", "on_G₀W₀'s_levels": "The same sum, on ωB97X-D3(BJ)'s orbitals in that basis, with their binding energies from PySCF's G₀W₀ (density-fitted, by analytic continuation), and with no level moved. Each estimates a band of the photoelectron spectrum, without spin–orbit coupling, though beyond about 20 eV a real band often breaks up into satellites. Levels that DFT puts deeper than 40 eV only keep DFT's energies, and are marked so. A level's make-up is Löwdin's, in the free atoms' orbitals.", "dipole_and_polarisability": "ωB97M-V without its VV10 term, in PySCF, with all electrons in x2c-TZVPPall and diffuse functions. The polarisability is the electronic part alone, from the dipole in small static fields."}, "checks_against_measurements": ["On 1 measured peak cross section of a transition metal's compound, BEB on Hartree–Fock's levels is off by 0.30 Å² (2.0%), but that is too few to judge. BEB on G₀W₀'s levels is off by 9.7%.", "The rates, and the cross sections away from the peak, aren't checked.", "On 23 measured first photoelectron bands of transition metals' compounds (mostly closed shells), G₀W₀ is off by a mean of 0.25 eV (2.6%) and at most 0.7 eV, which passes the limit of 5% that was set beforehand. Their deeper levels aren't checked.", "On 16 measured polarisabilities (of hydrides, halides, three metallocenes and OsO4), ωB97M-V is off by a mean of 0.31 Å³ (3.6%), which passes the limit of 6% that was set beforehand, as do its trends. It had no case like this one, so this counts as unchecked."], "doubts": ["Some of these results are doubtful; see the notes after them."], "vertical_ionisation_energy_eV": {"ωB97M-V": 12.53, "PBE0-D3(BJ)": 12.33, "r²SCAN-D4": 12.15, "B2GP-PLYP-D3(BJ)": 12.84, "CCSD(T)": 12.5}, "Hartree–Fock_orbitals_[binding_eV,kinetic_eV,electrons]": [[14.1, 51.8, 2], [14.5, 62.6, 6, "moved to the ionisation energy"], [16.1, 36.0, 2], [17.0, 55.0, 4], [18.0, 55.6, 2], [18.8, 57.7, 4], [35.5, 82.9, 4], [36.4, 78.8, 2], [64.0, 53.2, 6], [106.6, 39.9, 2], [561.8, 794.7, 6]], "BEB_cross_section_Å²": {"15 eV": 0.418, "20 eV": 1.77, "30 eV": 4.39, "50 eV": 6.89, "70 eV": 7.78, "100 eV": 8.05, "200 eV": 7.01, "500 eV": 4.44, "1000 eV": 2.77}, "its_peak": {"eV": 96, "Å²": 8.05}, "BEB_rate_coefficient_for_Maxwellian_electrons_m³_per_s": {"kT = 2 eV": {"value": 5.7e-17, "with_the_methods'_highest_and_lowest_ionisation_energies": [4.9e-17, 6.9e-17]}, "kT = 3 eV": {"value": 7e-16, "with_the_methods'_highest_and_lowest_ionisation_energies": [6.4e-16, 7.9e-16]}, "kT = 5 eV": {"value": 6.3e-15, "with_the_methods'_highest_and_lowest_ionisation_energies": [5.9e-15, 6.8e-15]}, "kT = 10 eV": {"value": 4.2e-14, "with_the_methods'_highest_and_lowest_ionisation_energies": [4.1e-14, 4.4e-14]}}, "on_G₀W₀'s_levels": {"G₀W₀_levels_[binding_eV,kinetic_eV,electrons,make-up]": [[12.7, 65.6, 6, "98% O 2p"], [13.1, 56.0, 2, "87% O 2p"], [14.5, 42.0, 2, "45% O 2p, 34% H 1s"], [15.3, 56.4, 4, "57% O 2p, 39% Re 5d"], [15.8, 49.8, 2, "44% Re 5d, 36% O 2p"], [16.3, 56.7, 4, "58% O 2p, 35% Re 5d"], [29.7, 84.3, 4, "83% O 2s"], [30.4, 79.7, 2, "78% O 2s"], [57.0, 53.2, 6, "96% Re 5p", "DFT's"], [95.1, 40.4, 2, "96% Re 5s", "DFT's"], [524.9, 793.9, 6, "100% O 1s", "DFT's"]], "BEB_cross_section_Å²": {"15 eV": 0.445, "20 eV": 2.28, "30 eV": 5.12, "50 eV": 7.86, "70 eV": 8.8, "100 eV": 9.04, "200 eV": 7.8, "500 eV": 4.9, "1000 eV": 3.06}, "its_peak": {"eV": 94, "Å²": 9.05}, "BEB_rate_coefficient_for_Maxwellian_electrons_m³_per_s": {"kT = 2 eV": 6.7e-17, "kT = 3 eV": 8.5e-16, "kT = 5 eV": 7.6e-15, "kT = 10 eV": 4.9e-14}, "agreement": "Its first level, at 12.55 eV, is within 1% of ωB97M-V's vertical ionisation energy without its spin–orbit shift. Its peak is 12% above that on Hartree–Fock's levels, and its rate at kT = 3 eV is 21% above theirs."}, "in_ωB97M-V": {"dipole_moment_D": 1.55, "mean_polarisability_Å³": 6.79}, "atoms_in_ωB97X-D3(BJ)_Å": "Re 0.000 0.000 0.000; O -0.091 -1.125 -1.257; O -1.448 0.823 0.285; O 0.729 -0.601 1.401; H 1.051 1.172 -0.556", "notes_on_the_results": {"doubts": ["In the reference determinant of B2GP-PLYP-D3(BJ), ReO3H⁺ at the neutral's structure is a mixture of spins (⟨S²⟩ is 0.97, against 0.75 for a pure doublet), which makes B2GP-PLYP-D3(BJ) less sure."]}, "run_times": ["ωB97X-D3(BJ) relaxations of a neutral species, with its vibrations, and its single points in four functionals and with spin–orbit coupling, and its ions at that structure, its Hartree–Fock orbitals and its dipole in small fields, in PySCF (5 atoms): 584 s on 4 vCPUs (AMD EPYC).", "ωB97X-D3(BJ) single points of a neutral and its cation, with the neutral's Hartree–Fock orbitals and G0W0 levels, in PySCF (5 atoms): 28 s on 4 vCPUs (AMD EPYC)."]}